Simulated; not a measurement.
{"formula": "NiAl", "space_group": "Pmmn", "property": "optical response and colour of a metal", "method": {"name": "r²SCAN", "program": "dft", "known_error": "In our tests on 21 metals, its reflectance near 633 nm missed the measured one by 4 percentage points in the median, but by 19 to 28 in copper, TiN and AuAl₂, and in an earlier test by 38 in VN."}, "notes": ["The spectrum is that of independent particles, without local fields or spin–orbit coupling. The free electrons' damping isn't calculated, but taken as 0.1 eV. The transitions between bands are smeared by 0.1 eV, and their lifetimes, which would smooth peaks and dips, are left out.", "A reflectance is a flat surface's at normal incidence, and the colour is that of its mirror reflection in daylight. They and ε are means over polarisations. The film is free-standing and has that mean ε, and the sunlight is AM1.5G. The sphere is far smaller than the wavelength, and a value for a range is a mean over photon energy.", "The lowest plasmon is taken as the first energy at which ε₁ rises through zero with an ε₂ under 2, or under 5 if that zero is sharp. The strongest peak of energy loss can lie far higher. Over 8 eV ε₁ often grazes zero, so the plasmon can be many eV wide, and another zero could have counted. Its energy hasn't been tested against measurement."], "values": {"unscreened_plasma_energy_of_free_electrons_eV": 5.49, "least_unscreened_plasma_energy_over_polarisations_eV": 5.15, "polarisation_of_plasmon_and_onset": "along a", "lowest_plasmon_eV": 18.02, "interband_onset_eV": null, "reflectance_percent": {"450 nm": 42, "550 nm": 43, "633 nm": 42, "650 nm": 42}, "permittivity_at_633_nm": {"ε1": 0.72, "ε2": 11}, "interband_ε2": {"0.5 eV": 60, "0.75 eV": 30, "1 eV": 15, "1.25 eV": 12, "1.5 eV": 12, "2 eV": 11, "3 eV": 11, "5 eV": 11}, "colour_CIELAB": {"L*": 71, "a*": -2, "b*": 1, "C*": 2}, "sunlight_absorbed_by_an_opaque_piece_percent": 42, "daylight_through_a_10_nm_film_percent": 35, "width_of_hyperbolic_range_eV": 0.0, "absorption_of_a_small_sphere_in_water_um2_per_um3": {"400 to 700 nm": 19, "700 to 1350 nm": 8.7}, "mean_interband_ε2_from_800_to_2500_nm": 22}, "structure": {"origin_choice": 2, "cell": {"a": 2.857, "b": 12.336, "c": 4.047}, "sites": [["Ni", "2a", 0.25, 0.25, 0.0933], ["Ni", "4e", 0.25, 0.0865, 0.5962], ["Al", "2b", 0.25, 0.75, 0.4068], ["Al", "4e", 0.25, 0.5889, 0.9037]], "relaxed_in": "r²SCAN", "starting_structure": "a calculated one from the Alexandria database"}, "ground_state": {"method": "r²SCAN", "program": "dft", "energy_above_hull_meV_per_atom": 69, "magnetic_order": "none"}, "notes_on_the_results": {"notes": ["The free electrons' plasma energy is 5.49 eV (5.9 along a, 5.1 along b and 5.4 along c). The plasmon is given for light polarised along a, where the crystal conducts best. That polarisation's ε₁ first rises through zero at 1.79 eV, but with an ε₂ of 8.4 that is too damped to count as a plasmon. The lowest zero that is sharp, or has little loss, is the plasmon at 18.02 eV.", "Up to 8 eV, the mean ε₂ of the transitions between bands has local peaks of 13 at 2.4 eV and 15 at 4.4 eV. For light polarised along a, the ε₂ of the transitions between bands is already over 1 at 0.3 eV, the lowest energy that is looked at, so no onset is given. A clear window, in which it stays under 1 just above the plasmon, is looked for only where the plasmon lies under 5 eV.", "At 633 nm, by axis, ε is 1.7 + 10i along a, 0.93 + 10i along b and −0.49 + 12i along c. Depending on the polarisation, it reflects 40% along a, 41% along b and 46% along c, a contrast of 6 points.", "Between 0.5 and 5 eV, a small sphere of it in water absorbs with its most prominent peak at 3.44 eV, where its cross-section for each volume is 29 μm² per μm³ and ε is 2.4 + 8.0i for the polarisation that absorbs most. By 5 eV that cross-section has risen further, to 49. The sphere's plasmon needs ε₁ near −3.5 and a small ε₂.", "From 4.32 eV to 4.89 eV, ε₁ is negative for one polarisation and positive for another, and that is the widest of several such stretches. But to count as hyperbolic it has to be larger in size than ε₂ in both, and no such range is 0.05 eV wide. Within that stretch it comes nearest at 4.47 eV, where ε is 4.7 + 18i along a, 1.6 + 14i along b and −3.4 + 13i along c.", "The remaining notes are on the crystal's structure and ground state.", "The crystal lies 69 meV per atom above another structure of this formula, a measured one (COD 9008802) in space group Pm-3m."]}, "run_times": {"this_property": ["r²SCAN single point with independent-particle optics (12 atoms, 432 k-points, 216-point k-mesh for the optics, 143 bands, k·p interpolation between the k-points): 2.2 min on 4 vCPUs (Intel Xeon)."]}}